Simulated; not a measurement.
{"formula": "Sr3Au2Sn7", "space_group": "P2/m", "property": "Mössbauer parameters", "of": {"nucleus": "197Au"}, "method": {"name": "r²SCAN", "program": "dft", "known_error": "Those of linear gold(I) were 11 to 38% too small, and those of square-planar gold(III) up to 1.9 mm/s off, most of all where the measured one is near zero."}, "notes": ["Spin–orbit coupling is left out, which can move the gradients at and beside Au and Sn. In our tests it moved some heavy elements' by next to nothing, and Bi's in Bi₂Se₃ by over half.", "The line was fitted to shifts from −1.47 to +2.45 mm/s, so one outside that range may be further off.", "The remaining notes are on the crystal's structure and ground state.", "r²SCAN puts grey tin, the reference for Sn, about 0.1 eV per atom too far below white tin, the metal (against the real difference in Mehl et al., arXiv:2010.07168). So a metal's formation energy can be about 0.1 eV too high for each Sn atom, as our fit to measured intermetallics also finds, with a wide scatter. That changes its energy above the hull only where elemental Sn is a competing phase."], "structure": {"cell": {"a": 4.787, "b": 4.789, "c": 14.918, "beta": 99.21}, "sites": [["Sr", "1a", 0, 0, 0], ["Sr", "2n", 0.3196, 0.5, 0.6394], ["Au", "2m", 0.1341, 0, 0.2667], ["Sn", "1e", 0.5, 0.5, 0], ["Sn", "2m", 0.2241, 0, 0.4478], ["Sn", "2m", 0.4158, 0, 0.8322], ["Sn", "2n", 0.0834, 0.5, 0.167]], "relaxed_in": "r²SCAN", "starting_structure": "a calculated one from the Alexandria database"}, "values": {"sites": {"Au": {"isomer_shift_mm_per_s": null, "quadrupole_splitting_mm_per_s": -0.3, "Vzz_1e21_V_per_m2": -2.75, "asymmetry": 0.4, "Vzz_axis": "towards a neighbouring Sn"}}}, "ground_state": {"method": "r²SCAN", "program": "dft", "energy_above_hull_meV_per_atom": 59, "magnetic_order": "none"}, "notes_on_the_results": {"notes": ["The parameters are for atoms at rest. Velocities are for the γ ray of 77.3 keV. The splitting has the sign of eQVzz, for the ground level's tabulated quadrupole moment Q of +547 mb (Stone, IAEA, INDC(NDS)-0833, 2021).", "At Au the isomer shift comes out as +2.72 mm/s.", "At Au, a coarser mesh of k-points changes the quadrupole splitting by 0.01 mm/s.", "By Löwdin's projections in the DFT code, Au's d orbitals hold 9.61 electrons, and dxy + dx²−y² − (dxz + dyz)/2 − dz² is −0.01, with z along the axis of Vzz. These counts move charge from anions to cations, so they compare only between sites with like neighbours, and to about 0.03 electron. A positive imbalance makes Vzz more positive, but uneven p orbitals, which aren't counted, often outweigh it.", "The isomer shift is against a source in Pt, from the density at the nucleus by a straight line that is fitted to the measured shifts of 12 sites. It misses those by nearly a fifth of their range, so the shift isn't given as a value.", "The remaining notes are on the crystal's structure and ground state.", "The crystal's structure is within 0.1 Å of space group Cmmm."]}, "run_times": {"this_property": ["r²SCAN single point with electric field gradients (12 atoms, 572 k-points): 60 s on 16 vCPUs (Intel Xeon).", "r²SCAN single point with electric field gradients on a coarser k-mesh as a check (12 atoms, 288 k-points): 69 s on 4 vCPUs (Intel Xeon).", "r²SCAN single point (12 atoms, 270 k-points): 20 s on 16 vCPUs (AMD EPYC).", "Together these used 26 vCPU-minutes."]}}